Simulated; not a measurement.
{"formula": "Rb4NpO6", "space_group": "R-3c", "property": "relaxed structure and formation energy", "method": {"name": "r²SCAN", "program": "dft", "known_error": "On compounds of Pa to Cm in our tests, with or without rVV10, it missed over 50 measured formation enthalpies by 0.07 to 0.08 eV per atom and 147 volumes by 2.2% on average."}, "notes": ["A learned potential took the relaxation's first steps, and DFT finished it. No distortion of lower symmetry was looked for, except any that an order of spins or orbitals brings, so the crystal may be unstable against one.", "In our tests the cohesive energies of Th to Cm missed by up to 1 eV per atom.", "A label such as Rb1 counts that element's sites, in the structure's order.", "The formation energy is relative to bcc Rb, α-Np and O₂ molecules.", "Our list of phases has no other structure of this formula, so none was compared.", "Neptunium has no stable isotope, so this crystal is radioactive.", "r²SCAN can choose the wrong magnetic order, or give one to a crystal that really has none."], "caution": "Some of these results are doubtful; see the notes after them.", "values": {"formation_energy_eV_per_atom": -2.086, "energy_above_hull_meV_per_atom": 83, "cohesive_energy_eV_per_atom": 4.3, "band_gap_eV": 0.44, "gap_is_direct": false, "least_direct_gap_eV": 0.45, "density_g_per_cm3": 4.89, "volume_Å3_per_atom": 20.83, "magnetic_order": "antiferromagnetic", "kind_of_order_is_decided_in_this_method": true, "net_moment_μB_per_formula_unit": 0.0, "dimensions_of_bonding": 3, "is_polar": false, "nearest_neighbours_Å": {"Np–O": 1.99, "Rb–O": 2.78}, "neighbours": {"Rb1": "6 O at 2.78 Å", "Rb2": "8 O at 2.98 to 3.14 Å", "Np": "6 O at 1.99 Å [NpO₆ octahedron]", "O": "1 Np at 1.99 Å and 5 Rb at 2.78 to 3.14 Å"}, "shortest_distances_of_other_pairs_Å": {"Rb–Np": 3.47, "Rb–Rb": 3.75}, "lowest_mixture_of_other_formulas": [{"formula": "Rb5NpO6", "space_group": "C2/m", "share_of_atoms": 0.545, "formation_energy_eV_per_atom": -2.163, "structure_is_by_analogy": true}, {"formula": "Rb2NpO4", "space_group": "I4/mmm", "share_of_atoms": 0.318, "formation_energy_eV_per_atom": -2.708, "structure_is_from": "the Materials Project"}, {"formula": "RbO2", "space_group": "Immm", "share_of_atoms": 0.136, "formation_energy_eV_per_atom": -0.936, "structure_is_by_analogy": true}], "energy_above_that_mixture_meV_per_atom": 83}, "structure": {"cell": {"a": 10.69, "c": 13.891}, "sites": [["Rb", "6a", 0, 0, 0.25], ["Rb", "18e", 0.3503, 0, 0.25], ["Np", "6b", 0, 0, 0], ["O", "36f", 0.0119, 0.1545, 0.4142]], "relaxed_in": "r²SCAN", "before_relaxation": {"source": "a calculated one from the Alexandria database", "space_group": "R-3c", "cell": {"a": 10.927, "c": 13.989}, "sites": [["Rb", "6a", 0, 0, 0.25], ["Rb", "18e", 0.3555, 0, 0.25], ["Np", "6b", 0, 0, 0], ["O", "36f", 0.0156, 0.1555, 0.4152]]}}, "notes_on_the_results": {"notes": ["The hull is built from a list of measured and predicted phases of these elements, in the same method. Most of those were relaxed by a learned potential and then loosely by DFT, which in a few left the potential's cell as it was. Unlike the crystal, the competing phases and elements weren't searched for opposed orders of spins that no one atom holds, which could lower some of them.", "Each spin is spread over several atoms or lies between them. The spin density's absolute value adds up to 1.24 μB per formula unit, and the moments within atomic spheres, without their signs, to 0.84. The state that counts as parallel spins has a net moment of 1.00 μB per formula unit.", "The band gap is indirect, from the zone-boundary point k = (0, 0.5, 1) to the zone-boundary point k = (0.5, 0, 0.5). The least direct gap lies at the zone-boundary point k = (0.5, 0, 0.5). The calculation leaves out spin–orbit coupling, which may narrow its gap, as it does those of UO₃'s forms by 0.4 to 1.0 eV (Wei et al., 2025), and KPaO₃'s by 0.7 eV in our test. Here k is in the reciprocal axes of the conventional cell.", "Its bands and formation energy have no values with spin–orbit coupling, since the run with it ended with other moments than the run without, which may or may not be the coupling's doing. In r²SCAN their gaps are 0.28 eV with it and 0.44 eV without it, on their own k-mesh.", "In r²SCAN, a gap as narrow as this crystal's is often half the real one, or less."]}, "run_times": {"relaxation_and_ground_state": ["The learned potential PET-OMat, first guess at the structure, which DFT may not use (22 atoms): 11 s on 4 vCPUs (AMD EPYC).", "r²SCAN single point, 16 runs: from 16 s (22 atoms, 16 k-points, spin-polarised, light settings) to 35 min (44 atoms, 54 k-points, spin-polarised) on 4 vCPUs (Intel Xeon), summing to 81 min.", "r²SCAN single point, 17 runs: from 12 s (22 atoms, 54 k-points, spin-polarised, light settings) to 8.4 min (44 atoms, 64 k-points, spin-polarised) on 16 vCPUs (Intel Xeon), summing to 22 min.", "r²SCAN relaxation, 3 runs (22 atoms): from 22 s (108 k-points, 2 steps) to 2.5 min (108 k-points, spin-polarised, 7 steps) on 16 vCPUs (Intel Xeon), summing to 3.4 min.", "r²SCAN single point with band energies, 3 runs (22 atoms, spin-polarised): from 2.0 min (108 k-points, bands at 48 k-points) to 3.3 min (32 k-points, bands at 14 k-points) on 4 vCPUs (Intel Xeon), summing to 7.9 min.", "r²SCAN+SOC single point with band energies (22 atoms, 32 k-points, bands at 14 k-points): 16 min on 4 vCPUs (Intel Xeon).", "r²SCAN+SOC single point with band energies (22 atoms, 32 k-points, with a search for the band edges over many further k-points): 18 min on 16 vCPUs (Intel Xeon).", "Together these used 18 vCPU-hours."]}}